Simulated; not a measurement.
{"conductor": "Cu (fcc)", "boundary": "Σ19 (331)[1-10] symmetric tilt boundary", "disorientation_deg": 26.5, "guest": "Zn", "series": ["The resistance that guests add to the Σ19 (331)[1-10] symmetric tilt boundary of Cu (fcc)", "The resistance that Zn adds to conductors' grain boundaries"], "method": "Landauer transmission at zero bias between two semi-infinite perfect crystals, from plane-wave PAW DFT in our DFT code, in r²SCAN, PBEsol and LAK (the meta-GGA of Lebeda, Aschebrock and Kümmel), all on one structure. The junction's potential comes from a slab of 130 atoms, with about 15 Å or more of each crystal, k-points that span 38 Å or more, a Gaussian smearing of 0.1 eV and no search for lower electronic states. Each crystal's potential comes from a bulk run of its own. The plane waves fade out smoothly around 450 eV in r²SCAN, 360 eV in PBEsol and 570 eV in LAK. The conductance per area, G, is averaged over the electrons' energies at 300 K, with the atoms at rest, and is summed over 882 inequivalent k-points in r²SCAN, which the program refined. With G₁ and G₂ the perfect crystals' ballistic conductances, the specific resistance is 1/G − (1/G₁ + 1/G₂)/2, a formula that takes the arriving electrons' directions to be randomised. 1 fΩ m² is 10⁻¹⁵ Ω m². Those sizes and methods are of the cell with 3.59 guests per nm². The clean boundary has the same cutoffs, in its own repeat.", "structure_found_by": "The clean boundary is flat, ordered and at 0 K. 4,883 trials on interatomic potentials, ranked by the learned potential PET-MAD, proposed its forms. r²SCAN relaxed the best in a periodic bicrystal, whose boundaries are about 12 Å apart, and this is the lowest that ended soundly, or the simplest that ties with it. It was then set between two perfect crystals at r²SCAN's lattice, which were held at the offset of that bicrystal's grains, and r²SCAN relaxed the 24 Å between them again, in a slab with about 7 Å or more of each. At 0.9 guests per nm², a learned potential proposed the guest's sites, r²SCAN relaxed 8 of them, and the lowest sound one was taken. Each denser cell starts from that site in a smaller repeat, with no new search, so it needn't be the lowest form at its coverage, and whether it would form wasn't calculated. Every cell was relaxed as a bicrystal with guests at one of its two boundaries, whose grains could part and slide, and then between perfect crystals as the clean one was. The guests are an ordered array, and not a random one. The dilute guest had no moment over 0.1 μB, so no cell has spin.", "tests": "On 15 ordered grain boundaries in 11 conductors, 25 Å of each crystal in the slab changed the resistance by at most 0.5%. Relaxing a region about 10 Å thicker around each of those boundaries changed its resistance by at most 2%. As a second code, SIESTA with TBtrans repeated 200 of our smaller ordered boundaries in PBEsol, on the same structures and by the same formula. Of those, 95 had a guest, and 183 were drawn at random. It gave no result on 2 more. Our DFT code's whole resistance differed from SIESTA's by a median 1.3%, and by at most 20%. In seven null tests, in which the guest was the host's own atom in a shaken supercell, the resistance came within 1.5% of the clean boundary's, and our margin for a real change is twice that. Without the refined run, what the guests add in the main method moved by a median 0.2% of the clean boundary's resistance, and by at most 3%, in 51 cells of 19 cases. A null test at copper's coherent twin was then 3.6% off, so without that run the margin is 7% at a boundary that reflects under a tenth.", "lab_check": "We found no usable measurement of what a known amount of an impurity adds to a boundary's resistance. On elemental metals' clean boundaries this method missed its lab check, as in earlier studies, since real polycrystals resisted up to several times as much.", "the_dilute_site": {"about": "In r²SCAN, PBEsol and RPBE, on r²SCAN's structures, scaled to each method's lattice, at a fixed length and at 0 K. A negative energy favours the boundary over the guest's lowest site in the bulk. In 20 tests, twice the area moved such an energy by about 0.04 eV on average (3 to 6% of the mean size), and by 0.2 eV at most. The lab check above isn't of these energies.", "sort": "in place of Cu", "distance_from_the_boundary's_plane_A": 2.29, "segregation_energy_eV": {"r²SCAN": -0.08, "PBEsol": -0.08, "RPBE": -0.06}}, "by_coverage": [{"guests_per_nm2": 0.9, "guests'_spacing_along_their_rows_and_between_those_A": [10.1, 11.0], "doubts": ["Some of these results are doubtful; see the notes after them."], "results": {"r²SCAN": {"specific_resistance_fOhm_m2": 0.255, "conductance_per_fOhm_m2": 0.8932, "perfect_crystal's_ballistic_conductance_per_fOhm_m2": 1.16, "percent_of_channels_reflected": 22.8, "program's_estimate_of_the_k_sum's_error_in_the_conductance_percent": 0.5}, "PBEsol": {"specific_resistance_fOhm_m2": 0.252, "conductance_per_fOhm_m2": 0.8963, "perfect_crystal's_ballistic_conductance_per_fOhm_m2": 1.16, "percent_of_channels_reflected": 22.6, "program's_estimate_of_the_k_sum's_error_in_the_conductance_percent": 0.5}, "LAK": {"specific_resistance_fOhm_m2": 0.265, "conductance_per_fOhm_m2": 0.8832, "perfect_crystal's_ballistic_conductance_per_fOhm_m2": 1.15, "percent_of_channels_reflected": 23.4, "program's_estimate_of_the_k_sum's_error_in_the_conductance_percent": 0.6}}, "clean_boundary's_specific_resistance_fOhm_m2": {"r²SCAN": 0.255, "PBEsol": 0.252, "LAK": 0.264}, "added_resistance_fOhm_m2": {"r²SCAN": 0.0, "PBEsol": 0.0, "LAK": 0.001}, "added_as_percent_of_the_clean": {"r²SCAN": 0, "PBEsol": 0, "LAK": 1}, "agreement": "The change is within our margin of 3% in every method.", "in_r²SCAN": {"guest's_neighbours_within_1.25_times_its_shortest_bonds_A": {"Cu": [2.54, 2.54, 2.56, 2.56, 2.57, 2.57, 2.61, 2.61, 2.63, 2.63, 2.73, 2.76, 2.76]}, "widening_over_the_clean_boundary_A": 0.01, "grains'_slide_from_the_start_A": 0.01, "largest_change_in_a_distance_under_3.5_A_from_the_start_A": 0.01, "guest's_Bader_charge_e": 0.27}, "notes_on_the_results": {"doubts": ["In r²SCAN and PBEsol and LAK this cell or the clean one lacks the second, refined self-consistent run, so their difference is less sure."]}}, {"guests_per_nm2": 3.59, "guests'_spacing_along_their_rows_and_between_those_A": [2.5, 11.0], "doubts": ["Some of these results are doubtful; see the notes after them."], "results": {"r²SCAN": {"specific_resistance_fOhm_m2": 0.275, "conductance_per_fOhm_m2": 0.8777, "perfect_crystal's_ballistic_conductance_per_fOhm_m2": 1.16, "percent_of_channels_reflected": 24.1, "program's_estimate_of_the_k_sum's_error_in_the_conductance_percent": 0.6}, "PBEsol": {"specific_resistance_fOhm_m2": 0.27, "conductance_per_fOhm_m2": 0.8821, "perfect_crystal's_ballistic_conductance_per_fOhm_m2": 1.16, "percent_of_channels_reflected": 23.8, "program's_estimate_of_the_k_sum's_error_in_the_conductance_percent": 0.5}, "LAK": {"specific_resistance_fOhm_m2": 0.288, "conductance_per_fOhm_m2": 0.867, "perfect_crystal's_ballistic_conductance_per_fOhm_m2": 1.16, "percent_of_channels_reflected": 24.9, "program's_estimate_of_the_k_sum's_error_in_the_conductance_percent": 0.6}}, "clean_boundary's_specific_resistance_fOhm_m2": {"r²SCAN": 0.255, "PBEsol": 0.252, "LAK": 0.264}, "added_resistance_fOhm_m2": {"r²SCAN": 0.02, "PBEsol": 0.018, "LAK": 0.024}, "added_as_percent_of_the_clean": {"r²SCAN": 8, "PBEsol": 7, "LAK": 9}, "agreement": "All 3 methods with a value have it raise the resistance, by 7% to 9%.", "in_r²SCAN": {"guest's_neighbours_within_1.25_times_its_shortest_bonds_A": {"Zn": [2.53, 2.53], "Cu": [2.58, 2.58, 2.6, 2.6, 2.64, 2.64, 2.64, 2.64, 2.75, 2.75, 2.76]}, "widening_over_the_clean_boundary_A": 0.06, "grains'_slide_from_the_start_A": 0.05, "largest_change_in_a_distance_under_3.5_A_from_the_start_A": 0.09, "guest's_Bader_charge_e": 0.21}, "notes_on_the_results": {"doubts": ["In r²SCAN and PBEsol and LAK this cell or the clean one lacks the second, refined self-consistent run, so their difference is less sure."]}}], "the_boundary": {"about": "In r²SCAN, for the clean boundary in the periodic bicrystal. A bond joins atoms within 3.05 Å. An atom is disturbed if its neighbours lie, as a root mean square, over a tenth of the shortest bond from their places in either grain.", "lattice_constants_A": [3.576, 3.576, 3.576], "energy_J_m2": 0.893, "excess_volume_A3_per_A2": 0.22, "repeat's_area_A2": 27.9, "the_boundary's_plane_is": "a glide plane", "disturbed_atoms_per_nm2": 43.1, "net_bonds_missing_per_nm2": 21.5, "shortest_distances_A": {"bicrystal": {"Cu–Cu": 2.39}, "bulk": {"Cu–Cu": 2.53}}}, "structure_at_3.59_guests_per_nm2": {"guest's_place_among_the_atoms_between_counted_from_0": 23, "repeat_in_the_plane_A": [[2.5284, 0.0, 0.0], [0.0, 11.0209, 0.0]], "lower_crystal": {"fills_the_heights_below_A": -0.309, "vectors_A": [[-2.5284, 0.0, 0.0], [-1.2642, -5.5105, 0.0], [1.2642, 2.0302, 0.8203]], "atoms_A": [["Cu", 0.0, 2.75, 5.843]]}, "atoms_between_A": [["Cu", 1.264, 10.584, 0.098], ["Cu", 0.0, 5.069, 0.099], ["Cu", 0.0, 1.588, 0.921], ["Cu", 1.264, 7.103, 0.916], ["Cu", 1.264, 3.613, 1.742], ["Cu", 0.0, 9.14, 1.733], ["Cu", 0.0, 5.654, 2.552], ["Cu", 1.264, 0.143, 2.568], ["Cu", 1.264, 7.703, 3.37], ["Cu", 0.0, 2.158, 3.394], ["Cu", 0.0, 9.729, 4.207], ["Cu", 1.264, 4.196, 4.192], ["Cu", 1.264, 0.708, 5.063], ["Cu", 0.0, 6.26, 4.988], ["Cu", 1.264, 8.301, 5.836], ["Cu", 0.0, 2.725, 5.848], ["Cu", 1.264, 4.797, 6.594], ["Cu", 0.0, 10.298, 6.724], ["Cu", 0.0, 6.85, 7.422], ["Cu", 1.264, 1.276, 7.565], ["Cu", 0.0, 3.347, 8.237], ["Cu", 1.264, 8.851, 8.349], ["Cu", 1.264, 5.38, 8.99], ["Zn", 0.0, 10.908, 9.417], ["Cu", 0.0, 7.264, 9.913], ["Cu", 1.264, 2.058, 10.002], ["Cu", 0.0, 4.086, 10.624], ["Cu", 1.264, 9.128, 10.82], ["Cu", 1.264, 5.995, 11.665], ["Cu", 1.265, 0.45, 11.797], ["Cu", 1.264, 3.728, 12.661], ["Cu", 0.0, 9.582, 12.835], ["Cu", 1.265, 7.564, 13.463], ["Cu", 0.0, 1.82, 13.49], ["Cu", 0.0, 5.439, 14.059], ["Cu", 1.265, 10.942, 14.423], ["Cu", 1.265, 3.398, 15.083], ["Cu", 0.001, 8.895, 15.202], ["Cu", 1.265, 6.815, 15.857], ["Cu", 0.001, 1.392, 15.99], ["Cu", 0.001, 4.833, 16.694], ["Cu", 1.265, 10.357, 16.823], ["Cu", 1.265, 2.837, 17.586], ["Cu", 0.001, 8.279, 17.579], ["Cu", 1.265, 6.263, 18.359], ["Cu", 0.001, 0.798, 18.429], ["Cu", 0.001, 4.265, 19.212], ["Cu", 1.265, 9.756, 19.228], ["Cu", 1.265, 2.24, 20.051], ["Cu", 0.001, 7.716, 20.028], ["Cu", 0.001, 0.193, 20.867], ["Cu", 1.265, 5.702, 20.852], ["Cu", 1.265, 9.174, 21.678], ["Cu", 0.001, 3.678, 21.685], ["Cu", 0.001, 7.148, 22.5], ["Cu", 1.265, 1.642, 22.505], ["Cu", 1.265, 5.123, 23.321], ["Cu", 0.001, 10.629, 23.321]], "upper_crystal": {"fills_the_heights_above_A": 23.73, "vectors_A": [[2.5284, 0.0, 0.0], [1.2642, 5.5105, 0.0], [-1.2642, -2.0302, 0.8203]], "atoms_A": [["Cu", 0.001, 8.311, 17.577]]}}, "run_times": ["r²SCAN relaxation between two leads, in our DFT code (94 atoms): 16 s on one H200.", "r²SCAN relaxation of a bicrystal and its third vector, in our DFT code, 2 runs (224 atoms): 126 to 239 s each on 32 vCPUs (AMD EPYC, AMD EPYC 9755).", "r²SCAN relaxation between two leads, in our DFT code, in which at least one calculation stopped for want of memory: 608 s on 32 vCPUs (AMD EPYC).", "r²SCAN relaxation between two leads, in our DFT code (376 atoms): 45 s on one H100.", "r²SCAN transmission in our DFT code, 2 runs (130 to 520 atoms): 107 to 840 s each on one H100.", "PBEsol transmission in our DFT code, 2 runs (130 to 520 atoms): 114 to 733 s each on one H100.", "LAK transmission in our DFT code, 2 runs (130 to 520 atoms): 123 to 2,504 s each on one H100.", "r²SCAN transmission in our DFT code (130 atoms): 806 s on 32 vCPUs (Intel Xeon).", "PBEsol transmission in our DFT code (130 atoms): 418 s on 32 vCPUs (AMD EPYC).", "LAK transmission in our DFT code (130 atoms): 1,317 s on 32 vCPUs (Intel Xeon).", "r²SCAN relaxation of a bicrystal and its third vector, in our DFT code, 2 runs (56 atoms): 52 to 205 s each on 16 vCPUs (AMD EPYC 9755, Intel Xeon).", "r²SCAN relaxation between two leads, in our DFT code (94 atoms): 374 s on 32 vCPUs (Intel Xeon)."]}